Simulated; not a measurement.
{"formula": "Ca2PdGa2", "space_group": "C2/m", "property": "plasma frequency and Fermi velocity", "method": {"name": "r²SCAN", "program": "The DFT code and BoltzTraP2 26.3.1", "known_error": "In our tests on 28 metals, its plasma frequencies missed the measured ones by 13% in the median and were mostly too high, most of all in the magnets Fe and FeSn, at 1.7 and 2.6 times the measured."}, "notes": ["BoltzTraP2 interpolated the bands from 6282 irreducible k-points. The sums over the Fermi surface are at 300 K, without spin–orbit coupling. The plasma frequency is Drude's, unscreened. All electrons are taken to have one mean free path λ, which isn't calculated. Correlations that make electrons heavier are left out."], "structure": {"cell": {"a": 10.513, "b": 4.522, "c": 10.723, "beta": 117.32}, "sites": [["Ca", "4i", 0.0043, 0, 0.3305], ["Ca", "4i", 0.1937, 0, 0.1118], ["Pd", "4i", 0.2768, 0, 0.6473], ["Ga", "4i", 0.3461, 0, 0.4401], ["Ga", "4i", 0.4959, 0, 0.1165]], "relaxed_in": "r²SCAN", "starting_structure": "a calculated one from the Alexandria database"}, "values": {"plasma_frequency_eV": 3.26, "rms_fermi_velocity_1e5_m_per_s": 4.04, "resistivity_times_mean_free_path_1e-16_ohm_m2": 20.0, "lowest_plasma_frequency_eV": 2.04, "highest_plasma_frequency_eV": 3.72, "resistivity_times_mean_free_path_along_best_axis_1e-16_ohm_m2": 15.5, "resistivity_times_mean_free_path_along_worst_axis_1e-16_ohm_m2": 46.1}, "ground_state": {"method": "r²SCAN", "program": "dft", "energy_above_hull_meV_per_atom": 37, "magnetic_order": "none"}, "notes_on_the_results": {"notes": ["The plasma frequency is 3.72 eV along b, 3.72 normal to the ab plane and 2.04 along a, with a root mean square of 3.26. On their own k-mesh, these sums have 0.56 states per eV and atom at the Fermi level.", "The resistivity times λ is 15.5 × 10⁻¹⁶ Ω m² along b, 15.7 at 2° from the normal to the ab plane and 46.1 at 2° from a, with a harmonic mean of 20.0."]}, "run_times": {"this_property": ["r²SCAN single point with band energies, 13 runs (10 atoms, 240 k-points): from 15 s (bands at 116 k-points) to 47 s (bands at 1,571 k-points) on 16 vCPUs (AMD EPYC), summing to 6.5 min.", "BoltzTraP2, band interpolation and Boltzmann transport, 4 runs (10 atoms): from 4 s (7 bands, 116 irreducible k-points) to 18 s (8 bands, 1,876 irreducible k-points) on 4 vCPUs (Intel Xeon), summing to 33 s.", "BoltzTraP2, band interpolation and Boltzmann transport (10 atoms, 8 bands, 6,282 irreducible k-points): 2.5 min on 32 vCPUs (AMD EPYC).", "Together these used 3.1 vCPU-hours."]}}